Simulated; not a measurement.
{"material": "amorphous B₆₇N₃₃ at 3.014 g/cm³", "family": "covalent amorphous films", "design": {"base": "B", "second": "N", "second_percent": 33, "third": null, "third_percent": 0, "fourth": null, "fourth_percent": 0, "packing": 95}, "nominal_atomic_percent": {"B": 67.0, "N": 33.0}, "method": "One cell of this glass, which learned potentials quenched from the melt and DFT then relaxed. One cell's values scatter about the glass's. Springs hindered gas molecules from forming while it was hot, and where there is Si they also hinder any O from bonding to C or H. The density is an input. So fast a quench leaves far more dangling bonds than a real film has, and the composition may really crystallise or unmix. VASP then calculated the cells in r²SCAN+rVV10 at one k-point, without spin. A cell counts as relaxed if no force is over 0.15 eV/Å. A learned potential proposes how the ions follow a strain or a field, and directions in which it slides are pinned. That can leave one cell's modulus a fifth too high. The moduli are Voigt's averages, an upper bound. Neighbours are counted within 0.4 Å of the sum of their covalent radii but not across four-membered rings, and their means are over the atoms other than hydrogen. The mean bond length averages each kind of bond's median, and leaves out bonds to hydrogen. The formation energy is from the elements' crystals and molecules, whose runs had their own cutoff and k-meshes, with no correction. The electrons' responses are plain r²SCAN's. The spectrum is of independent electrons on a finer mesh, with the empty bands raised by HSE06's shift. The index is at 633 nm, from ε∞ in a finite field, with that spectrum's dispersion. A defect's absorption can pull a cell's index below √ε∞.", "check_against_measurements": {"summary": "Against measurements on deposited films, at their measured densities, this method's mean error, and its root-mean-square error in a change, were: Young's modulus 15% high and 31% (9 cases, and 4 with no value); index 31% high and 76% (10 cases, and 7 with no value); dielectric constant κ 4% low and 23% (13 cases, and 1 with no value). Over amorphous materials of all sorts, they were 1% high and 2% for 50 bond lengths, and 1% high and 13% for 53 coordination numbers. The index did no better than predicting no change. No formation energy or thermal conductivity was compared.", "properties": {"Young's modulus": {"bar": "missed, with an error in a change of 31%, against a bar of 22% and 143% for predicting no change", "least_change_taken_as_resolved": "37%"}, "dielectric constant κ": {"bar": "missed, with an error in a change of 23%, against a bar of 15% and 40% for predicting no change", "least_change_taken_as_resolved": "27%"}, "mean bond length": {"bar": "missed, with an error in a change of 2.7% among films, against a bar of 2% and 22% for predicting no change", "least_change_taken_as_resolved": "4%"}, "mean coordination number": {"bar": "missed, with an error in a change of 13% (15% among films), against a bar of 10% and 69% for predicting no change", "least_change_taken_as_resolved": "17%"}}, "failed": {"refractive index": "an error in a change of 76%, against a bar of 3.5% and 18% for predicting no change"}}, "atoms_in_the_cell": {"B": 67, "N": 33}, "density_g_per_cm3": 3.014, "youngs_modulus_gpa": 497.944, "mean_coordination": 4.5, "mean_bond_length_angstrom": 1.649, "formation_energy_ev_per_atom": -0.468, "pressure_gpa": 7.919, "bulk_modulus_gpa": 279.63, "shear_modulus_gpa": 206.923, "hse06_gap_between_levels_at_gamma_ev": 1.704, "failures": ["It gave no response to a field. The electrons didn't reach self-consistency."], "structure_from_the_learned_potential": {"cubic_cell_side_angstrom": 8.679, "positions_angstrom": {"B": [[1.387, 1.865, 7.264], [6.865, 8.413, 8.596], [3.081, 3.275, 3.941], [4.584, 8.321, 4.063], [5.748, 1.962, 7.297], [1.111, 8.611, 4.072], [7.2, 0.855, 1.136], [3.213, 3.28, 6.0], [0.984, 4.2, 6.799], [3.075, 4.225, 8.462], [4.474, 7.113, 2.786], [3.662, 0.351, 2.604], [7.43, 7.044, 3.687], [0.731, 4.129, 3.043], [5.256, 8.138, 8.304], [5.278, 4.227, 6.795], [7.254, 4.454, 1.75], [1.122, 2.322, 5.074], [3.493, 6.727, 0.392], [8.533, 2.544, 8.124], [8.347, 5.804, 5.694], [1.359, 0.458, 6.41], [0.818, 4.54, 0.676], [2.843, 6.848, 6.175], [5.931, 0.314, 7.12], [5.316, 4.046, 2.521], [7.971, 7.282, 7.641], [4.271, 2.524, 8.182], [5.923, 7.741, 3.166], [2.416, 0.486, 7.871], [4.646, 0.197, 0.936], [3.493, 2.332, 1.742], [1.139, 6.57, 2.576], [7.452, 4.828, 7.884], [3.97, 7.977, 5.576], [7.152, 1.386, 8.101], [6.172, 1.768, 2.178], [8.271, 7.21, 2.211], [8.596, 8.243, 6.419], [1.578, 0.484, 0.96], [4.552, 5.049, 4.565], [1.461, 7.635, 7.062], [7.186, 4.372, 4.326], [2.264, 5.466, 5.279], [8.511, 1.272, 6.749], [3.404, 0.847, 5.009], [6.584, 6.735, 2.126], [7.763, 1.272, 4.238], [3.148, 4.949, 2.222], [6.417, 6.367, 5.799], [1.971, 7.656, 0.043], [2.875, 6.815, 4.372], [5.238, 5.444, 0.401], [5.456, 2.68, 4.699], [2.163, 6.294, 7.73], [1.693, 2.146, 0.164], [0.758, 7.595, 1.213], [7.642, 8.26, 4.942], [7.485, 3.337, 5.779], [7.934, 6.761, 0.647], [6.272, 0.292, 4.195], [5.897, 8.089, 5.728], [1.296, 1.801, 2.86], [5.834, 3.086, 0.121], [8.549, 0.269, 1.829], [4.458, 6.593, 6.71], [4.247, 0.758, 7.833]], "N": [[3.829, 5.94, 3.401], [2.418, 1.173, 2.175], [8.013, 4.207, 3.04], [3.89, 2.263, 4.89], [3.207, 4.39, 4.961], [7.515, 6.041, 6.929], [1.837, 0.849, 5.03], [3.877, 7.738, 1.595], [4.777, 6.752, 8.192], [4.649, 1.322, 1.908], [3.697, 5.238, 0.793], [3.058, 2.786, 0.397], [6.193, 3.181, 1.601], [1.77, 2.951, 6.283], [6.362, 1.752, 3.775], [5.989, 5.385, 1.787], [0.92, 5.167, 5.643], [8.323, 2.079, 5.404], [1.532, 2.99, 3.723], [0.219, 0.879, 3.205], [8.231, 3.735, 7.166], [1.708, 7.374, 3.661], [5.622, 4.08, 3.998], [3.922, 3.707, 7.22], [5.157, 5.509, 5.928], [0.614, 3.012, 0.737], [1.712, 4.869, 8.068], [3.724, 3.578, 2.601], [5.981, 4.448, 8.124], [7.332, 5.898, 4.652], [5.971, 2.955, 6.148], [1.562, 5.082, 2.188], [8.087, 5.14, 0.576]]}}, "structure_relaxed_by_dft": {"cubic_cell_side_angstrom": 8.679, "positions_angstrom": {"B": [[1.401, 1.878, 7.251], [6.904, 8.408, 8.47], [3.062, 3.286, 3.924], [4.601, 8.333, 4.075], [5.69, 2.008, 7.354], [1.19, 8.673, 3.978], [7.119, 0.761, 1.146], [3.196, 3.294, 5.977], [0.985, 4.196, 6.794], [3.062, 4.228, 8.469], [4.557, 7.103, 2.764], [3.648, 0.426, 2.692], [7.485, 6.977, 3.713], [0.722, 4.154, 3.073], [5.282, 8.144, 8.341], [5.279, 4.234, 6.797], [7.247, 4.429, 1.771], [1.112, 2.332, 5.049], [3.512, 6.746, 0.422], [8.576, 2.502, 8.115], [8.356, 5.789, 5.719], [1.362, 0.449, 6.409], [0.821, 4.507, 0.72], [2.826, 6.849, 6.152], [5.893, 0.34, 7.091], [5.31, 4.032, 2.53], [7.988, 7.248, 7.69], [4.216, 2.504, 8.127], [5.984, 7.794, 3.128], [2.442, 0.482, 7.827], [4.66, 0.223, 0.971], [3.479, 2.353, 1.738], [1.143, 6.576, 2.571], [7.459, 4.801, 7.899], [3.95, 8.004, 5.575], [7.111, 1.421, 8.079], [6.143, 1.755, 2.19], [8.278, 7.204, 2.225], [8.564, 8.241, 6.445], [1.621, 0.513, 0.921], [4.563, 5.052, 4.564], [1.494, 7.625, 7.015], [7.185, 4.349, 4.349], [2.277, 5.473, 5.297], [8.507, 1.281, 6.759], [3.378, 0.859, 5.013], [6.577, 6.694, 2.171], [7.74, 1.283, 4.237], [3.148, 4.964, 2.223], [6.419, 6.368, 5.807], [1.996, 7.66, 0.059], [2.978, 6.924, 4.341], [5.243, 5.432, 0.404], [5.443, 2.692, 4.704], [2.103, 6.305, 7.785], [1.694, 2.084, 0.156], [0.718, 7.592, 1.153], [7.576, 8.186, 4.94], [7.488, 3.311, 5.804], [7.964, 6.668, 0.672], [6.274, 0.316, 4.192], [5.831, 8.123, 5.681], [1.206, 1.91, 2.734], [5.91, 3.047, 0.108], [8.494, 0.203, 1.861], [4.4, 6.557, 6.727], [4.243, 0.728, 7.807]], "N": [[3.862, 5.959, 3.399], [2.398, 1.214, 2.179], [8.003, 4.191, 3.054], [3.874, 2.275, 4.886], [3.207, 4.41, 4.938], [7.528, 6.026, 6.957], [1.821, 0.872, 5.011], [3.896, 7.754, 1.606], [4.784, 6.753, 8.198], [4.634, 1.342, 1.928], [3.695, 5.245, 0.788], [3.077, 2.791, 0.387], [6.178, 3.157, 1.6], [1.757, 2.968, 6.261], [6.34, 1.767, 3.788], [5.973, 5.367, 1.795], [0.939, 5.188, 5.643], [8.311, 2.062, 5.406], [1.515, 3.02, 3.716], [0.203, 0.896, 3.191], [8.25, 3.716, 7.184], [1.777, 7.419, 3.62], [5.621, 4.08, 4.003], [3.908, 3.715, 7.207], [5.163, 5.519, 5.94], [0.638, 2.948, 0.849], [1.698, 4.855, 8.095], [3.718, 3.592, 2.597], [5.981, 4.444, 8.138], [7.337, 5.843, 4.678], [5.971, 2.964, 6.161], [1.562, 5.098, 2.204], [8.092, 5.087, 0.601]]}}, "run_times": ["melt and quenches on learned NEPs in LAMMPS, and an anneal on PET-MAD-S 1.6, 6 runs (100 atoms): 7,318 to 8,529 s each on 4 vCPUs (AMD EPYC).", "r²SCAN+rVV10 relaxation in VASP, 6 runs (100 atoms): 349 to 691 s each on 16 vCPUs (AMD EPYC, Intel Xeon).", "r²SCAN response to a field in VASP, 3 runs (100 atoms): 449 to 3,627 s each on 16 vCPUs (AMD EPYC, Intel Xeon).", "r²SCAN+rVV10 force constants in VASP, 2 runs (100 atoms): 542 to 613 s each on 16 vCPUs (AMD EPYC).", "r²SCAN+rVV10 elastic constants in VASP, 6 runs (100 atoms): 540 to 2,878 s each on 16 vCPUs (AMD EPYC, Intel Xeon).", "HSE06 levels in VASP, 4 runs (100 atoms): 37 to 67 s each on 16 vCPUs (AMD EPYC, Intel Xeon).", "r²SCAN optical spectrum in VASP, 4 runs (100 atoms): 131 to 226 s each on 16 vCPUs (AMD EPYC, Intel Xeon).", "r²SCAN response to a field in VASP, with no result: 1,573 s on 16 vCPUs (Intel Xeon).", "r²SCAN+rVV10 force constants in VASP, with no result: 629 s on 16 vCPUs (AMD EPYC)."]}